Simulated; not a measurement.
{"formula": "CaSnV2O8", "space_group": "C2/m", "property": "relaxed structure and formation energy", "method": {"name": "r²SCAN", "program": "dft", "known_error": "On oxides and halides in our tests, it missed measured formation enthalpies by 0.07 eV per atom and volumes by 1% on average. Its competing phases and elements may have used any of our builds. Put on one zero, their energies agreed within 0.13 meV per atom in nine of ten, but about one magnetic run in fifty ended in another state."}, "notes": ["The values with spin–orbit coupling rest on a further run, with no atom moved. All the others leave it out.", "The hull is built from a list of measured and predicted phases of these elements, in the same method. Most of those were relaxed by a learned potential and then loosely by DFT, which in a few left the potential's cell as it was.", "In our tests the cohesive energies of 22 transition metals missed by 0.4 eV per atom on average, and a compound carries its elements' errors in proportion.", "A label such as O1 counts that element's sites, in the structure's order.", "Through its 6 O, Ca shares edges with 2 Sn, and corners with 6 V. Through its 6 O, Sn shares edges with 2 Ca, and corners with 6 V. Through its 4 O, V shares corners with 3 Ca and 3 Sn.", "Our list of phases has no other structure of this formula, so none was compared.", "In our tests on thirteen oxides of pentavalent V, the gap in r²SCAN was from 13% narrower than the measured one to 30% wider, and more often wider."], "structure": {"cell": {"a": 8.543, "b": 5.712, "c": 6.95, "beta": 90}, "sites": [["Ca", "2a", 0, 0, 0], ["Sn", "2c", 0, 0, 0.5], ["V", "4i", 0.3629, 0, 0.7299], ["O", "4i", 0.2358, 0, 0.5437], ["O", "4i", 0.2708, 0, 0.936], ["O", "8j", 0.0236, 0.2418, 0.2816]], "relaxed_in": "r²SCAN", "before_relaxation": {"source": "a calculated one from the Open Quantum Materials Database", "space_group": "C2/m", "cell": {"a": 8.28, "b": 5.752, "c": 6.938, "beta": 91.25}, "sites": [["Ca", "2a", 0, 0, 0], ["Sn", "2c", 0, 0, 0.5], ["V", "4i", 0.3732, 0, 0.7316], ["O", "4i", 0.2464, 0, 0.5325], ["O", "4i", 0.2776, 0, 0.9397], ["O", "8j", 0.011, 0.2394, 0.2767]]}}, "values": {"formation_energy_eV_per_atom": -2.578, "energy_above_hull_meV_per_atom": 2, "cohesive_energy_eV_per_atom": 5.7, "band_gap_eV": 3.48, "gap_is_direct": false, "least_direct_gap_eV": 3.86, "density_g_per_cm3": 3.81, "volume_Å3_per_atom": 14.13, "magnetic_order": "none", "formation_energy_with_spin_orbit_eV_per_atom": -2.576, "band_gap_with_spin_orbit_eV": 3.48, "least_direct_gap_with_spin_orbit_eV": 3.86, "dimensions_of_bonding": 3, "is_polar": false, "nearest_neighbours_Å": {"V–O": 1.63, "Sn–O": 2.04, "Ca–O": 2.36}, "neighbours": {"Ca": "6 O (2 at 2.36 and 4 at 2.40 Å) [CaO₆ octahedron, angles 70 to 110°]", "Sn": "6 O (2 at 2.04 and 4 at 2.06 Å) [SnO₆ octahedron, angles 84 to 96°]", "V": "4 O (1 at 1.63, 1 at 1.69 and 2 at 1.77 Å) [VO₄ tetrahedron]", "O1": "1 V at 1.69 Å and 1 Sn at 2.04 Å (V–O–Sn 139°)", "O2": "1 V at 1.63 Å and 1 Ca at 2.36 Å", "O3": "1 V at 1.77 Å, 1 Sn at 2.06 Å (V–O–Sn 130°) and 1 Ca at 2.40 Å"}, "shortest_distances_of_other_pairs_Å": {"Ca–Sn": 3.48, "Sn–V": 3.48, "Ca–V": 3.61, "V–V": 3.96}, "lowest_mixture_of_other_formulas": [{"formula": "CaV2O6", "space_group": "C2/m", "share_of_atoms": 0.75, "formation_energy_eV_per_atom": -2.817, "structure_is_from": "the Materials Project"}, {"formula": "SnO2", "space_group": "P4_2/mnm", "share_of_atoms": 0.25, "formation_energy_eV_per_atom": -1.869, "structure_is_from": "the Materials Project"}], "energy_above_that_mixture_meV_per_atom": 2}, "notes_on_the_results": {"notes": ["DFT reaches this structure both by itself and after a learned potential has taken the relaxation's first steps. No distortion of lower symmetry was looked for, except any that an order of spins or orbitals brings, so the crystal may be unstable against one.", "The formation energy is relative to fcc Ca, grey Sn, bcc V and O₂ molecules.", "No moments survive from a start with parallel spins.", "The band gap is indirect, from the zone-boundary point k = (0, 0, 0.5) to a point near k = (0, 0.62, 0). The least direct gap lies at the zone-boundary point k = (0, 0, 0.5). Here k is in the reciprocal axes of the conventional cell."]}, "run_times": {"relaxation_and_ground_state": ["The learned potential PET-OMat, first guess at the structure, which DFT may not use (12 atoms): 10 s on 4 vCPUs (AMD EPYC).", "r²SCAN single point, 4 runs (12 atoms): from 7 s (45 k-points) to 19 s (240 k-points) on 4 vCPUs (AMD EPYC), summing to 59 s.", "r²SCAN relaxation, 2 runs (12 atoms, 7 steps): 14 s (48 k-points) and 14 s (45 k-points) on 4 vCPUs (AMD EPYC).", "r²SCAN single point with band energies (12 atoms, 48 k-points, bands at 104 k-points): 8 s on 16 vCPUs (AMD EPYC).", "r²SCAN single point with band energies (12 atoms, 48 k-points, bands at 36 k-points): 11 s on 4 vCPUs (AMD EPYC).", "r²SCAN+SOC single point with band energies (12 atoms, 45 k-points, bands at 12 k-points): 10 s on 16 vCPUs (AMD EPYC).", "Together these used 12 vCPU-minutes."]}}